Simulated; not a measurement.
{"formula": "Ba2Zr6BBr17", "space_group": "I4/m", "property": "spin–orbit splittings at the band edges", "method": {"name": "r²SCAN with spin–orbit coupling", "program": "dft", "known_error": "In our tests on 11 semiconductors with no atom heavier than tellurium, r²SCAN's split-off energies were typically 5% under the measured ones (in Carrier and Wei, arXiv:cond-mat/0403409), while its gaps are usually too narrow, and its spin splittings have had only one test against measurement (Sakano et al., arXiv:1205.3005)."}, "notes": ["The bands, and so the gap, were made self-consistent with spin–orbit coupling, with no atom moved.", "The crystal has an inversion, which with time reversal keeps every level twofold, so no band's spins are split.", "Coordinates of k are in the reciprocal axes of the conventional cell.", "The remaining notes are on the crystal's structure and ground state.", "The gap of a halide in r²SCAN+rVV10 is typically 25 to 35% too narrow, by our tests."], "values": {"r²SCAN_gap_without_the_coupling_eV": 1.13, "r²SCAN_gap_with_the_coupling_eV": 1.12, "valence_top_at": "near k = (0.04, 0, 0.46)", "conduction_bottom_at": "zone-boundary point k = (1, 0, 0)", "valence_spin_splitting_meV": 0, "valence_spin_splitting_coefficient_α_eV_Å": 0, "conduction_spin_splitting_meV": 0, "conduction_spin_splitting_coefficient_α_eV_Å": 0}, "structure": {"cell": {"a": 11.995, "c": 10.345}, "sites": [["Ba", "4d", 0, 0.5, 0.25], ["Zr", "4e", 0, 0, 0.2267], ["Zr", "8h", 0.0696, 0.1811, 0], ["B", "2a", 0, 0, 0], ["Br", "2b", 0, 0, 0.5], ["Br", "8h", 0.1449, 0.4074, 0], ["Br", "8h", 0.1274, 0.712, 0], ["Br", "16i", 0.0839, 0.2075, 0.257]], "relaxed_in": "r²SCAN+rVV10", "starting_structure": "a guess, made by putting other elements into another crystal's structure, and relaxing or resizing it with learned potentials"}, "ground_state": {"method": "r²SCAN+rVV10", "program": "dft", "energy_above_hull_meV_per_atom": 0, "magnetic_order": "none"}, "notes_on_the_results": {"notes": ["Without the coupling, the valence edge at the zone-boundary point k = (0.5, 0, 0.5) has three levels within 144 meV. With it, the second pair of levels there lies 15 meV lower than the first, and the third 151 meV lower. The closest fit to one threefold level has a split-off energy of 23 meV. That doesn't count as a value, since unrelated levels can fit so small an energy by chance.", "Without the coupling, the conduction edge isn't a threefold level that lies clear of the other bands, so it gets no split-off energy."]}, "run_times": {"this_property": ["r²SCAN single point (26 atoms, 3×3×3 k-mesh): 24 s on 4 vCPUs (Intel Xeon).", "r²SCAN single point (26 atoms, 4×4×4 k-mesh): 18 s on 16 vCPUs (Intel Xeon).", "r²SCAN single point with band energies, 3 runs (26 atoms, 3×3×3 k-mesh): from 20 s (bands at 35 k-points) to 39 s (bands at 33 k-points) on 16 vCPUs (Intel Xeon), summing to 84 s.", "r²SCAN+SOC single point with band energies (26 atoms, 3×3×3 k-mesh, with a search for the band edges over many further k-points): 69 s on 16 vCPUs (Intel Xeon).", "Together these used 47 vCPU-minutes."]}}